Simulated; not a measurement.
{"formula": "Tl2CrUCl8", "space_group": "P-1", "property": "magnetic ground state among collinear orders", "method": {"name": "r²SCAN+U+rVV10 (U = 1 eV on Cr)", "program": "dft", "known_error": "On oxides and halides with a U in our tests, it told rightly whether a magnet has a net moment or is an antiferromagnet in 158 of 184, missed measured ordered moments by 0.3 μB on average, and gave an order to 10 of 11 that really have none."}, "notes": ["The moments are spins alone, and a site's is that within a sphere whose radius is about 0.4 of its atom's shortest bond.", "The values with spin–orbit coupling rest on a further run, with no atom moved and the spins started along c. All the others leave it out. A small change in an actinide's spin doesn't show that the coupling matters little.", "A partly filled 5f shell has several states in r²SCAN, and a calculation can end in one that is up to 0.1 eV per atom above the lowest, with another gap and another ranking of the magnetic orders. In our tests against measurement, r²SCAN bound uranium's fluorides and chlorides too strongly, by 0.06 to 0.24 eV per atom, and most at its highest valences.", "The moments on uranium are the spins alone, without the orbital moment, which opposes the spin and is usually as large or larger. The real moments on uranium, and their order, may be quite different, or they may vanish.", "r²SCAN puts the filled 5f levels of uranium too high and the empty ones too low, so the real gap may be much wider than r²SCAN's, as it was by 1.5 to 2 eV in our tests of three dioxides."], "caution": "Some of these results are doubtful; see the notes after them.", "values": {"magnetic_order": "ferromagnetic", "kind_of_order_is_decided_in_this_method": false, "net_moment_μB_per_formula_unit": 6.0, "magnetisation_T": 0.2, "site_moments_μB": {"Cr": 3.4, "U": 1.89}, "with_spin_orbit": {"sizes_of_spin_moments_μB": {"Cr": 3.4, "U": 1.77}, "net_spin_moment_μB_per_formula_unit": 5.89}, "without_it_on_the_same_k_points": {"sizes_of_spin_moments_μB": {"Cr": 3.4, "U": 1.89}, "net_spin_moment_μB_per_formula_unit": 6.0}, "list_of_orders": [{"order": "spins opposed in none of the Cr–U pairs at 4.03 Å, all at 6.54 Å, all of the Cr–Cr pairs at 6.58 Å and all at 7.31 Å", "energy_meV_per_magnetic_atom": -0.1}, {"order": "parallel spins", "energy_meV_per_magnetic_atom": 0}, {"order": "spins opposed in none of the Cr–U pairs at 4.03 Å, all at 6.54 Å, all of the Cr–Cr pairs at 6.58 Å and none at 7.31 Å", "energy_meV_per_magnetic_atom": 0.0}, {"order": "spins opposed in all of the Cr–U pairs at 4.03 Å, none at 6.54 Å, all of the Cr–Cr pairs at 6.58 Å and all at 7.31 Å", "energy_meV_per_magnetic_atom": 5.5}, {"order": "Cr opposed to U (spins opposed in all of the Cr–U pairs at 4.03 Å, all at 6.54 Å, none of the Cr–Cr pairs at 6.58 Å and none at 7.31 Å)", "energy_meV_per_magnetic_atom": 5.7}]}, "structure": {"cell": {"a": 6.584, "b": 7.307, "c": 8.054, "alpha": 74.96, "beta": 71.6, "gamma": 75.06}, "sites": [["Tl", "2i", 0.3981, 0.3797, 0.8231], ["Cr", "1a", 0, 0, 0], ["U", "1b", 0, 0, 0.5], ["Cl", "2i", 0.1472, 0.6685, 0.0614], ["Cl", "2i", 0.1821, 0.6391, 0.5229], ["Cl", "2i", 0.2476, 0.0379, 0.6964], ["Cl", "2i", 0.275, 0.076, 0.1866]], "relaxed_in": "r²SCAN+U+rVV10 (U = 1 eV on Cr)", "starting_structure": "a calculated one from the Alexandria database"}, "ground_state": {"method": "r²SCAN+U+rVV10", "program": "dft", "energy_above_hull_meV_per_atom": 58}, "notes_on_the_results": {"notes": ["By their coarse meshes of k-points, the list's energies can be several meV off.", "The magnetic order is undecided, since the lowest states are too close to rank with confidence. One of them has opposed spins and no net moment, and the values are for another.", "This is the lowest state found from 12 collinear starts. The list's distances and energies, per Cr or U atom, are from rougher runs with fewer k-points, on the structure relaxed from parallel spins. With the full k-points, and relaxed only where that promised a gain, the best other state lies 0.2 meV per Cr or U atom higher. In the rougher runs, an opposed order at +3.9 meV per Cr or U atom has a gap in r²SCAN+U+rVV10 that is 0.06 eV wider than parallel spins'. The list leaves out further states, from +0.1 up.", "The electrons with a U may settle in several states, and this is the lowest that a search found in this cell."]}}